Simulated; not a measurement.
{"formula": "Sc2Cr4In3C3", "space_group": "C2/c", "property": "orbital make-up of the electronic states", "method": {"name": "r²SCAN, with Löwdin's projections of the states", "program": "our DFT code", "known_error": "In our tests on 61 crystals, our DFT code and VASP agreed within 0.05 eV on a centre and 1 point on a share nine times in ten, but another choice of orbitals often changes a share by 10 to 60% of itself, and typically moves a centre by 0.1 eV, or by 0.3 for an early metal's d and 0.7 for a metal's p."}, "notes": ["Our DFT code projects the states on free atoms' orbitals, made orthogonal by Löwdin's method, and our own script averages over energy, so counts and shares are approximate.", "A shell's centre is the mean energy of the middle 80% of its filled states, over all its element's atoms, and its marks are the means around their 10% and 90% points. Its count includes its share of the bonds, so a formally empty shell has one too.", "Energies are from the Fermi level, and states are counted down to −17 eV. A shell may have gaps between its marks, so its centre is a mean and needn't be a level. Weight in a distant band can pull a mark far out, and the centre too.", "Densities of states are of both spins, and are converged to about 5%, except beside narrow peaks and in dips. Those at the Fermi level are averaged over about 0.1 eV, so beside a steep edge they take in its tail.", "The rest of the states lies in shells that aren't named, such as most elements' outer s, or in no orbital, as between the atoms. Most metals' empty p shells aren't projected on, so their neighbours' counts and shares take in part of that weight.", "The d shell of Sc is wide enough to take in part of the neighbours' states, so its weight in the filled states and at the Fermi level can be too high.", "These states are calculated without spin–orbit coupling, which would split In 5p.", "The remaining notes are on the crystal's structure and ground state.", "r²SCAN can give a metal moments that are too large, or that the real one lacks, and can choose the wrong order."], "values": {"filled_shells": {"Sc 3d": {"electrons_per_atom": 1.8, "centre_eV": -2.57, "lower_mark_eV": null, "upper_mark_eV": -0.6}, "Cr 3d": {"electrons_per_atom": 5.0, "centre_eV": -2.31, "lower_mark_eV": -5.4, "upper_mark_eV": -0.6}, "In 5s": {"electrons_per_atom": 1.1, "centre_eV": -5.91, "lower_mark_eV": -9.0, "upper_mark_eV": -2.0}, "In 5p": {"electrons_per_atom": 2.3, "centre_eV": -3.23, "lower_mark_eV": null, "upper_mark_eV": -0.8}, "C 2p": {"electrons_per_atom": 3.4, "centre_eV": -3.7, "lower_mark_eV": -5.2, "upper_mark_eV": -1.5}}, "states_at_the_fermi_level_per_eV_per_atom": 0.29, "mean_states_per_eV_per_atom_in_ranges_from_the_fermi_level": {"−1.5 to 0 eV": 0.66, "−0.3 to 0 eV": 0.28, "0 to 0.3 eV": 0.28, "0 to 1.5 eV": 0.5}, "shares_at_the_fermi_level_percent": {"Cr 3d": 55, "In 5p": 17, "Sc 3d": 12, "C 2p": 9, "In 5s": 4, "the rest": 4}, "states_at_the_fermi_level_per_eV_per_atom_of_its_element": {"Sc 3d": 0.21, "Cr 3d": 0.47, "In 5s": 0.041, "In 5p": 0.19, "C 2p": 0.098}}, "structure": {"cell": {"a": 9.412, "b": 5.437, "c": 14.086, "beta": 103}, "sites": [["Sc", "8f", 0.0475, 0.0795, 0.9065], ["Cr", "8f", 0.1073, 0.4092, 0.07], ["Cr", "8f", 0.2301, 0.421, 0.43], ["In", "4e", 0, 0.5243, 0.25], ["In", "8f", 0.1976, 0.1136, 0.2518], ["C", "4c", 0.25, 0.25, 0], ["C", "8f", 0.0874, 0.2624, 0.4999]], "relaxed_in": "r²SCAN", "starting_structure": "a calculated one from the Open Quantum Materials Database"}, "ground_state": {"method": "r²SCAN", "program": "our DFT code", "energy_above_hull_meV_per_atom": 0, "magnetic_order": "antiferromagnetic"}, "notes_on_the_results": {"notes": ["Part of Sc 3d lies far down, among the s bands, which pull its lower mark down to −7.8 eV, so that isn't given as a value.", "Part of In 5p lies far down, among the s bands, which pull its lower mark down to −7.7 eV, so that isn't given as a value.", "Within 1.5 eV of the Fermi level the density of states, per eV and atom and averaged over about 0.1 eV, is highest (1.05) at −1.45 eV. It stays above half of that from −2.03 to −0.33 eV, which reaches beyond those 1.5 eV. Within 1.5 eV of the Fermi level it is lowest (0.25) at +0.30 eV."]}, "run_times": {"this_property": ["Our DFT code, r²SCAN single point with density of states (24 atoms, 8×8×8 k-mesh, 14×14×14 k-mesh for the density of states, spin-polarised): 34 min on 16 vCPUs (Intel Xeon)."]}}